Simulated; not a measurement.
{"formula": "Y2ScZnO", "space_group": "P4/mmm", "property": "orbital make-up of the electronic states", "method": {"name": "r²SCAN, with Löwdin's projections of the states", "program": "our DFT code", "known_error": "In our tests on 61 crystals, our DFT code and VASP agreed within 0.05 eV on a centre and 1 point on a share nine times in ten, but another choice of orbitals often changes a share by 10 to 60% of itself, and typically moves a centre by 0.1 eV, or by 0.3 for an early metal's d and 0.7 for a metal's p."}, "notes": ["Our DFT code projects the states on free atoms' orbitals, made orthogonal by Löwdin's method, and our own script averages over energy, so counts and shares are approximate.", "A shell's centre is the mean energy of the middle 80% of its filled states, over all its element's atoms, and its marks are the means around their 10% and 90% points. Its count includes its share of the bonds, so a formally empty shell has one too.", "What a shell has below the lowest energy that is counted, as in the 2s bands of N, O and F, is left out, so its count can be short.", "In our tests against measurement (in arXiv:1505.05245 and arXiv:2007.11150), r²SCAN put the d states of Zn and Cd 1.6 to 3.2 eV too high.", "Energies are from the Fermi level, and states are counted down to −12 eV, or −17 for Zn 3d. A shell may have gaps between its marks, so its centre is a mean and needn't be a level. Weight in a distant band can pull a mark far out, and the centre too.", "Densities of states are of both spins, and are converged to about 5%, except beside narrow peaks and in dips. Those at the Fermi level are averaged over about 0.1 eV, so beside a steep edge they take in its tail.", "The rest of the states lies in shells that aren't named, such as most elements' outer s, or in no orbital, as between the atoms. Most metals' empty p shells aren't projected on, so their neighbours' counts and shares take in part of that weight.", "The d shells of Y and Sc are wide enough to take in part of the neighbours' states, so their weight in the filled states and at the Fermi level can be too high."], "structure": {"cell": {"a": 4.707, "c": 4.386}, "sites": [["Y", "2e", 0, 0.5, 0.5], ["Sc", "1a", 0, 0, 0], ["Zn", "1c", 0.5, 0.5, 0], ["O", "1b", 0, 0, 0.5]], "relaxed_in": "r²SCAN", "starting_structure": "a calculated one from the Alexandria database"}, "values": {"filled_shells": {"Y 4d": {"electrons_per_atom": 2.3, "centre_eV": -1.79, "lower_mark_eV": -6.3, "upper_mark_eV": -0.3}, "Sc 3d": {"electrons_per_atom": 1.8, "centre_eV": -1.6, "lower_mark_eV": -6.4, "upper_mark_eV": -0.2}, "Zn 3d": {"electrons_per_atom": 9.9, "centre_eV": -6.76, "lower_mark_eV": -6.8, "upper_mark_eV": -6.7}, "O 2p": {"electrons_per_atom": 4.9, "centre_eV": -6.74, "lower_mark_eV": -7.5, "upper_mark_eV": -6.0}}, "states_at_the_fermi_level_per_eV_per_atom": 0.44, "mean_states_per_eV_per_atom_in_ranges_from_the_fermi_level": {"−1.5 to 0 eV": 0.66, "−0.3 to 0 eV": 0.47, "0 to 0.3 eV": 0.49, "0 to 1.5 eV": 0.82}, "shares_at_the_fermi_level_percent": {"Y 4d": 55, "Sc 3d": 38, "O 2p": 1, "Zn 3d": 1, "the rest": 5}, "states_at_the_fermi_level_per_eV_per_atom_of_its_element": {"Y 4d": 0.61, "Sc 3d": 0.83, "Zn 3d": 0.015, "O 2p": 0.023}}, "ground_state": {"method": "r²SCAN", "program": "our DFT code", "energy_above_hull_meV_per_atom": 56, "magnetic_order": "none"}, "notes_on_the_results": {"notes": ["Within 1.5 eV of the Fermi level the density of states, per eV and atom and averaged over about 0.1 eV, is highest (1.39) at +1.25 eV. Within 1.5 eV of the Fermi level it is lowest (0.44) at −0.05 eV."]}, "run_times": {"this_property": ["Our DFT code, r²SCAN single point with density of states (5 atoms, 8×8×8 k-mesh, 2,940-point k-mesh for the density of states): 27 s on 4 vCPUs (AMD EPYC)."]}}